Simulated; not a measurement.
{"formula": "La8CSe4S3", "space_group": "R-3m", "property": "Bader charges", "method": {"name": "r²SCAN+rVV10, with Bader's analysis of the density", "program": "our DFT code", "known_error": "In our tests on over 100 crystals, our DFT code's and VASP's mean charges of an element differed by 0.01 e in the median, and by about 0.3 e at most, in perchlorates, where our DFT code's match a calculation with all the electrons."}, "notes": ["Sites are numbered by element in the order of the structure's list, and are given only where an element's atoms differ by 0.05 e or more.", "A Bader charge is not an oxidation state: in a salt it's usually smaller, and in an alloy it also counts how the atoms share the space.", "Our own script averages the atoms' charges, and gives any maximum of the density on a bond between two like atoms of a non-metal or metalloid to those atoms.", "Electrons between the atoms, as in an electride, count as an atom's unless the density has a maximum there."], "structure": {"cell": {"a": 8.351, "c": 20.849}, "sites": [["La", "6c", 0, 0, 0.2551], ["La", "18h", 0.1559, 0.8441, 0.0738], ["C", "3a", 0, 0, 0], ["Se", "3b", 0, 0, 0.5], ["Se", "9d", 0.5, 0, 0.5], ["S", "9e", 0.5, 0, 0]], "relaxed_in": "r²SCAN+rVV10", "starting_structure": "a calculated one from the Alexandria database"}, "values": {"mean_charges_e": {"La": 1.57, "C": -2.16, "Se": -1.44, "S": -1.57}, "charges_of_unlike_sites_e": {"Se1": -1.4, "Se2": -1.45}, "mean_basin_volumes_Å3": {"La": 22.8, "C": 22.2, "Se": 32.8, "S": 27.9}}, "ground_state": {"method": "r²SCAN+rVV10", "program": "our DFT code", "energy_above_hull_meV_per_atom": 0, "magnetic_order": "none"}, "run_times": {"this_property": ["Our DFT code, r²SCAN+rVV10 single point with Bader charges (16 atoms, 8×8×8 k-mesh): 30 s on 16 vCPUs (AMD EPYC)."]}}